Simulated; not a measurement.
{"formula": "RbBi2", "space_group": "Fd-3m", "property": "relaxed structure and ground state", "method": {"name": "AM05", "program": "VASP 6.6.1", "in_general": "The crystal is relaxed with density functional theory in VASP, a plane-wave PAW code, using AM05, a GGA functional, with spin. DFT starts from a learned potential's guess (PET-MAD or PET-OMat) where that lies near the starting structure, and from the starting structure too where the guess goes far. A few collinear magnetic orders are tried wherever a moment survives, and the relaxation keeps the starting symmetry unless such an order lowers it. All this is at 0 K, for perfectly ordered crystals, without zero-point energy, spin–orbit coupling, a Hubbard U or long-range dispersion forces. VASP gives the energies, forces and stresses, and our own optimiser moves the atoms and the cell, with the stress corrected for the finite cutoff."}, "structure": {"origin_choice": 2, "cell": {"a": 9.553}, "sites": [["Rb", "8a", 0.125, 0.125, 0.125], ["Bi", "16d", 0.5, 0.5, 0.5]], "relaxed_in": "AM05", "starting_structure": "a calculated one from the Materials Project", "before_relaxation": {"space_group": "Fd-3m", "origin_choice": 2, "cell": {"a": 9.603}, "sites": [["Rb", "8a", 0.125, 0.125, 0.125], ["Bi", "16d", 0.5, 0.5, 0.5]]}}, "values": {"volume_Å3_per_atom": 36.33, "density_g_per_cm3": 7.67, "formation_energy_eV_per_atom": -0.307, "band_gap_eV": 0.0, "magnetic_order": "none"}, "notes_on_the_results": {"notes": ["Relaxed RbBi₂: space group Fd-3m, 6 atoms in the primitive cell, 36.33 Å³ per atom, 7.67 g/cm³", "Neighbours: Rb has 12 Bi at 3.96 Å and 4 Rb at 4.14 Å. Bi has 6 Bi at 3.38 Å and 6 Rb at 3.96 Å.", "Formation energy: −0.307 eV per atom, from bcc Rb (space group Im-3m) and rhombohedral Bi (space group R-3m).", "The final k-mesh (8×8×8) was chosen by PBEsol single points in another DFT code, our DFT code, as the coarsest of those tried that came within 3 meV per atom and 0.03 GPa of a run with 27,000 points. A metal's energy can swing from one mesh to the next, so the next finer ones needn't come as near.", "Magnetism: no moments survive from a start with parallel spins.", "Band gap (AM05): none, so it is a metal. The density of states at the Fermi level, averaged over about 0.1 eV, is 0.42 per eV per atom. It comes from the bands on a denser k-mesh, of about 3,000 points, which leaves it uncertain by about 5%."]}, "run_times": {"this_calculation": ["The learned potential PET-OMat, finite-difference Hessian to precondition DFT's relaxation, 2 runs (6 atoms): 8 to 9 s each on 4 vCPUs (AMD EPYC).", "Our DFT code, PBEsol single point, 5 runs (6 atoms): from 6 s (6×6×6 k-mesh) to 1.9 min (30×30×30 k-mesh) on 4 vCPUs (Intel Xeon), summing to 2.5 min."]}}